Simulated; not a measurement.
{"formula": "Mg2CdZn2Te5", "space_group": "I-4m2", "property": "shifts of the vibrations at Γ with pressure", "method": {"name": "harmonic modes at Γ, from force constants by displacements in r²SCAN+rVV10, in cells with 2% less and more volume, with the shape and atoms relaxed", "program": "The DFT code, with our own scripts for the modes and their slopes", "known_error": "In our tests on 14 insulators without moments, half of 62 measured slopes, all under 10 cm⁻¹ per GPa, were met within 0.4, and nine in ten within 1.1."}, "notes": ["A Grüneisen parameter is −d ln ν/d ln V, and a slope is that times the frequency over the bulk modulus, both at zero pressure and 0 K.", "Under 50 cm⁻¹ neither a Grüneisen parameter nor a slope counts as a value, since a small error in the forces can change them much.", "In our tests, two codes' Grüneisen parameters differed by up to 0.15 for lines above 170 cm⁻¹, and mostly by up to 0.4 for those from 90 to 150, and none under 90 was compared. For a line near 90 cm⁻¹ that pressure softens fast, they were −5.9 and −4.4.", "Polar modes are taken at their transverse frequencies.", "The values leave out spin–orbit coupling.", "The remaining notes are on the crystal's structure and ground state.", "The gap in r²SCAN+rVV10 is typically 20 to 30% too narrow, by our tests.", "With spin–orbit coupling a gap in r²SCAN+rVV10 is usually too narrow, so it needn't be nearer the real one than the gap without."], "structure": {"cell": {"a": 4.446, "c": 31.845}, "sites": [["Mg", "4e", 0, 0, 0.1979], ["Cd", "2a", 0, 0, 0], ["Zn", "4e", 0, 0, 0.4005], ["Te", "2c", 0, 0.5, 0.25], ["Te", "4f", 0, 0.5, 0.0538], ["Te", "4f", 0, 0.5, 0.6456]], "relaxed_in": "r²SCAN+rVV10", "starting_structure": "a calculated one, made by putting other elements into a structure from the Materials Project or the Crystallography Open Database and relaxing it with the learned potential PET-OMat"}, "values": {"highest_mode_slope_cm-1_per_GPa": 7.7, "highest_mode_gruneisen_parameter": 1.13, "least_gruneisen_parameter_of_modes_from_50_cm-1": -1.9, "modes": [{"frequency_cm-1": 33, "symmetry": "E", "allowed_in": "Raman and infrared", "gruneisen_parameter": null, "slope_cm-1_per_GPa": null, "kinetic_energy_and_motion": "Te 60%, Zn 20%, Cd 17%"}, {"frequency_cm-1": 40, "symmetry": "E", "allowed_in": "Raman and infrared", "gruneisen_parameter": null, "slope_cm-1_per_GPa": null, "kinetic_energy_and_motion": "Te 69%"}, {"frequency_cm-1": 46, "symmetry": "E", "allowed_in": "Raman and infrared", "gruneisen_parameter": null, "slope_cm-1_per_GPa": null, "kinetic_energy_and_motion": "Te 57%, Zn 27%"}, {"frequency_cm-1": 55, "symmetry": "E", "allowed_in": "Raman and infrared", "gruneisen_parameter": -1.9, "slope_cm-1_per_GPa": -2.3, "kinetic_energy_and_motion": "Te 75%"}, {"frequency_cm-1": 70, "symmetry": "A1", "allowed_in": "Raman", "gruneisen_parameter": 1.3, "slope_cm-1_per_GPa": 2.1, "kinetic_energy_and_motion": "Te 73%, Zn 24%"}, {"frequency_cm-1": 72, "symmetry": "B2", "allowed_in": "Raman and infrared", "gruneisen_parameter": 1.3, "slope_cm-1_per_GPa": 2.2, "kinetic_energy_and_motion": "Te 72%, Cd 20%"}, {"frequency_cm-1": 118, "symmetry": "B2", "allowed_in": "Raman and infrared", "gruneisen_parameter": 1.3, "slope_cm-1_per_GPa": 3.4, "kinetic_energy_and_motion": "Te 79%"}, {"frequency_cm-1": 129, "symmetry": "A1", "allowed_in": "Raman", "gruneisen_parameter": 1.3, "slope_cm-1_per_GPa": 3.9, "kinetic_energy_and_motion": "Te 96%"}, {"frequency_cm-1": 148, "symmetry": "E", "allowed_in": "Raman and infrared", "gruneisen_parameter": 1.6, "slope_cm-1_per_GPa": 5.3, "kinetic_energy_and_motion": "Te 56%, Cd 43%"}, {"frequency_cm-1": 160, "symmetry": "B2", "allowed_in": "Raman and infrared", "gruneisen_parameter": 1.3, "slope_cm-1_per_GPa": 4.8, "kinetic_energy_and_motion": "Cd 55%, Te 42%"}, {"frequency_cm-1": 162, "symmetry": "E", "allowed_in": "Raman and infrared", "gruneisen_parameter": 2.2, "slope_cm-1_per_GPa": 8.1, "kinetic_energy_and_motion": "Zn 59%, Te 41%; stretches Zn–Te"}, {"frequency_cm-1": 168, "symmetry": "E", "allowed_in": "Raman and infrared", "gruneisen_parameter": 2.1, "slope_cm-1_per_GPa": 8.2, "kinetic_energy_and_motion": "Zn 60%, Te 40%; stretches Zn–Te"}, {"frequency_cm-1": 175, "symmetry": "B2", "allowed_in": "Raman and infrared", "gruneisen_parameter": 1.36, "slope_cm-1_per_GPa": 5.4, "kinetic_energy_and_motion": "Zn 73%, Te 26%; stretches Zn–Te"}, {"frequency_cm-1": 187, "symmetry": "A1", "allowed_in": "Raman", "gruneisen_parameter": 1.12, "slope_cm-1_per_GPa": 4.8, "kinetic_energy_and_motion": "Zn 73%, Te 26%; stretches Zn–Te"}, {"frequency_cm-1": 239, "symmetry": "E", "allowed_in": "Raman and infrared", "gruneisen_parameter": 1.78, "slope_cm-1_per_GPa": 9.6, "kinetic_energy_and_motion": "Mg 83%, Te 17%; stretches Mg–Te"}, {"frequency_cm-1": 245, "symmetry": "E", "allowed_in": "Raman and infrared", "gruneisen_parameter": 1.59, "slope_cm-1_per_GPa": 8.9, "kinetic_energy_and_motion": "Mg 83%, Te 17%; stretches Mg–Te"}, {"frequency_cm-1": 281, "symmetry": "B2", "allowed_in": "Raman and infrared", "gruneisen_parameter": 1.32, "slope_cm-1_per_GPa": 8.4, "kinetic_energy_and_motion": "Mg 86%; stretches Mg–Te"}, {"frequency_cm-1": 300, "symmetry": "A1", "allowed_in": "Raman", "gruneisen_parameter": 1.13, "slope_cm-1_per_GPa": 7.7, "kinetic_energy_and_motion": "Mg 95%; stretches Mg–Te"}], "bulk_modulus_GPa": 44, "percent_change_of_axes_for_1_percent_of_volume": {"a": 0.35, "c": 0.29}}, "ground_state": {"method": "r²SCAN+rVV10", "program": "dft", "energy_above_hull_meV_per_atom": 15, "magnetic_order": "none"}, "notes_on_the_results": {"notes": ["A separate calculation of its harmonic spectrum, by frozen waves, found no imaginary mode at its own wavevectors."]}, "run_times": {"this_property": ["r²SCAN+rVV10 relaxation in a fixed cell, 5 runs (10 atoms, 144 k-points): from 7 s (1 step) to 20 s (3 steps) on 16 vCPUs, summing to 71 s.", "r²SCAN+rVV10 finite-difference Γ-point phonons with their ground state, 3 runs (10 atoms, 49 k-points): 59 to 66 s each on 16 vCPUs (AMD EPYC), summing to 3.2 min.", "Together these used 70 vCPU-minutes."]}}